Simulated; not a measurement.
{"formula": "Ba2PtIn7", "space_group": "P-4m2", "property": "electric field gradients and quadrupole couplings", "method": {"name": "r²SCAN", "program": "dft", "known_error": "In our tests on 74 crystals, 83 quadrupole couplings of various elements lay typically 10% from the measured ones, and within 25% four times in five, though small ones can be far off."}, "notes": ["Spin–orbit coupling is left out, which can move the gradients at and beside Pt and In. In our tests it moved some heavy elements' by next to nothing, and Bi's in Bi₂Se₃ by over half."], "caution": "Some of these results are doubtful; see the notes after them.", "structure": {"cell": {"a": 4.907, "c": 11.878}, "sites": [["Ba", "2g", 0, 0.5, 0.2365], ["Pt", "1a", 0, 0, 0], ["In", "1b", 0.5, 0.5, 0], ["In", "1c", 0.5, 0.5, 0.5], ["In", "1d", 0, 0, 0.5], ["In", "2g", 0, 0.5, 0.6417], ["In", "2g", 0, 0.5, 0.8842]], "relaxed_in": "r²SCAN", "starting_structure": "a calculated one from the Alexandria database"}, "values": {"sites": null}, "ground_state": {"method": "r²SCAN", "program": "dft", "energy_above_hull_meV_per_atom": 74, "magnetic_order": "none"}, "notes_on_the_results": {"notes": ["The gradients are for atoms at rest. Vzz is the tensor's principal value of largest size, in 10²¹ V/m², and η its asymmetry. A site's number counts its element's sites in the structure's order. None is given as a value, since a gradient at Pt didn't settle.", "The gradient at Pt didn't settle, since its Vzz of about −1.11 changes by 0.60 on a coarser mesh of k-points.", "Vzz at other sites: Ba −2.73, In1 −10.4, In2 −10.2, In3 −8.57, In4 −2.07, In5 +2.42.", "At another element's site that isn't called unsure, a coarser mesh of k-points may change the gradient by up to a quarter, or by 0.04 × 10²¹ V/m² where it is small."]}, "run_times": {"this_property": ["r²SCAN single point with electric field gradients, 2 runs (10 atoms, 800 eV cutoff): 55 s (648 k-points) and 96 s (1,440 k-points) on 16 vCPUs (AMD EPYC)."]}}